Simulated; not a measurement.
{"formula": "MgHgZn2S4", "space_group": "I-42m", "property": "point defect", "of": {"defect": "Mg vacancy"}, "method": {"name": "DD-RSH-CAM supercell at one k-point, with the atoms held where r²SCAN left them after a search in PBEsol, and corrected for its size", "program": "VASP 6.6.1, with our DFT code for the band gap and the permittivities, and pydefect 0.10.1 for the correction"}, "notes": ["At a charge of 0 or above, the vacancy's holes can bond the anions around it in many ways. So further starting structures brought those anions together, or moved one towards the empty site. The most promising new structures, if any, were also relaxed in r²SCAN, and count where it finds them clearly lower. A still lower one isn't ruled out.", "Only the nearest neighbours are listed, so longer bonds may be left out.", "The remaining notes are on the crystal's structure and ground state.", "The gap in r²SCAN is typically 20 to 30% too narrow, by our tests."], "values": {"host_band_gap_eV": 3.3, "stable_charges": null, "transition_levels": [{"charges": "+4/+2", "above_valence_band_eV": null, "below_conduction_band_eV": null}, {"charges": "+2/0", "above_valence_band_eV": 1.19, "below_conduction_band_eV": 2.11}, {"charges": "0/-2", "above_valence_band_eV": 1.68, "below_conduction_band_eV": 1.62}]}, "structure": {"cell": {"a": 5.544, "c": 11.337}, "sites": [["Mg", "2a", 0, 0, 0], ["Hg", "2b", 0, 0, 0.5], ["Zn", "4d", 0, 0.5, 0.25], ["S", "8i", 0.2406, 0.2406, 0.1358]], "relaxed_in": "r²SCAN", "starting_structure": "a calculated one from the Alexandria database"}, "ground_state": {"method": "r²SCAN", "program": "our DFT code", "energy_above_hull_meV_per_atom": 31, "magnetic_order": "none"}, "notes_on_the_results": {"notes": ["Charges from +4 to −2 were calculated, in a supercell of 48 atoms whose images lie 10.4 Å apart. There, at one mean-value k-point, away from Γ, VASP relaxed 43 defect structures with PBEsol, and then, with r²SCAN, the best at each charge that the defect held. A relaxation stops, often at its first step in the second functional, once it is predicted to gain under 4 meV more in the first or 8 meV in the second, and that gain is counted. One that runs out of steps may have up to 50 meV left. The size correction (after Kumagai and Oba) uses a static permittivity of 9.9.", "VASP then ran DD-RSH-CAM on six of the defect's structures and on the perfect cell, with the atoms held. Those are the states that were stable in r²SCAN or might become so, and the hybrid hasn't tested any other charge. The valence-band top is the perfect cell's highest level, moved by r²SCAN's step from its k-point to the true top, and the gap of 3.3 eV is DD-RSH-CAM's by our DFT code. These values leave out spin–orbit coupling, which hardly changes the ground state's gap. DD-RSH-CAM's share of exact exchange falls from 100% at short range to 18% at long range, which is the inverse of the crystal's electronic permittivity, and is half way between at 0.4 Å.", "As the Fermi level rises through the gap, the defect's charge seems to go from +4 to +2, then 0, then −2. (+4/+2) isn't settled: at a charge of +3, no state was found that holds its electron, but with a calculated band mass of 0.22 free-electron masses that would be bound too tightly for a hydrogen-like model. Whatever that state's energy, the charges +4 and +2 cross 0.51 eV above the valence-band top and 2.79 eV below the conduction-band bottom. The charge of +2 may not be stable at all, since the state at a charge of +3 may lie lower. (+2/0) lies 1.19 eV above the valence-band top and 2.11 eV below the conduction-band bottom. It takes more than one electron at once, and there the charge +1 lies at most 1.19 eV higher (which is what a free hole adds to the charge of 0), so the size of any negative U isn't known. (0/−2) lies 1.68 eV above the valence-band top and 1.62 eV below the conduction-band bottom. It takes more than one electron at once (negative U), and there the charge −1 lies 0.36 eV higher.", "Counting from the valence-band top, the study from r²SCAN's energies, in HSE06's gap of 2.7 eV, has (+4/+2) unsettled at 0.08 eV; (+2/0) at 0.76 eV; (0/−2) at 1.20 eV. That puts (+2/0) 1.91 eV and (0/−2) 1.47 eV below HSE06's conduction-band bottom.", "At a charge of −2, its 4 nearest S (at first 2.44 Å away) move about 0.15 Å inwards. At a charge of 0, its 4 nearest S (at first 2.44 Å away) move by 0.1 to 0.5 Å inwards, and two S have formed a bond of 2.12 Å. At a charge of +2, one S atom nearby moves 2.6 Å, into the empty site, and then has 2 S at 2.09 Å. At a charge of +4, one S atom nearby moves 2.2 Å, into the empty site, and then has 2 S at 1.98 to 2.12 Å, while one other S atom moves 2.0 Å towards the site, and 4 atoms have between them formed 3 S–S bonds of 1.98 to 2.13 Å."], "on_the_method": {"known_error": "This sort of defect wasn't checked systematically, but donors' levels deeper than 0.1 eV were 0.4 eV from measured ones on average, and anion vacancies' 0.2 eV."}}, "run_times": {"this_property": ["Our DFT code, r²SCAN DFPT permittivity and Born charges with their ground state (8 atoms, 5×5×5 k-mesh, further k-points of its own for the field's response): 11 s on 16 vCPUs (AMD EPYC).", "Our DFT code, RPA@r²SCAN dielectric matrix at one q-point with its ground state (8 atoms, 4 k-points, 727 empty bands, 150 eV screening cutoff): 13 s on 16 vCPUs (AMD EPYC).", "Our DFT code, DD-RSH-CAM single point (8 atoms, 75 k-points): 35 s on 16 vCPUs (AMD EPYC).", "Our DFT code, r²SCAN single point (8 atoms, 75 k-points): 6 s on 4 vCPUs (AMD EPYC).", "Our DFT code, HSE06 single point (8 atoms, 75 k-points): 24 s on 16 vCPUs (AMD EPYC).", "Our DFT code, r²SCAN single point with band energies (8 atoms, 147 k-points, bands at 4 k-points): 8 s on 4 vCPUs (AMD EPYC).", "Our DFT code, r²SCAN DFPT Γ-point phonons, permittivity and Born charges with their ground state (8 atoms, 5×5×5 k-mesh, further k-points of its own for the field's response): 35 s on 16 vCPUs (AMD EPYC).", "pydefect, finite-size charge corrections, 55 runs: 2 to 4 s each on 4 vCPUs (AMD EPYC), summing to 2.2 min.", "Its runs, timed or not, include those on the perfect crystal, and the semilocal search for the defect's structures."]}}